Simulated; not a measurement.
{"title": "The residual resistivity of Al3Sc (L12) with H between the sites (begun at the place that a DFT search chose), 12.0 for each 100 of all its sites", "composition, at.%": {"Sc": 22.3, "Al": 67.0, "H": 10.7}, "the perfect crystal": "Al3Sc (L12), Pm-3m (221)", "series": ["The residual resistivity of Al3Sc (L12) with H between the sites (begun at the place that a DFT search chose)", "The residual resistivity of Al3Sc (L12) with defects, about 12 for each 100 of all the crystal's sites", "The residual resistivity of conductors with H between the sites, about 12 for each 100 of all the crystal's sites"], "method": "The Kubo–Greenwood formula, summed by our own script on the levels and velocities of plane-wave PAW DFT in VASP 6.6.1, in r²SCAN, PBEsol and LDA, all on structures that PBEsol relaxed at 400 eV on 2×2×2 k-points. Each method has one self-consistent run on each cell, on 8 other inequivalent k-points, at 400 eV, with a Gaussian smearing of 0.1 eV and the PBE PAW datasets H, Al and Sc_sv. The runs have no spin, and no moments were tried. A periodic cell conducts perfectly by itself, so each one's conductivity, as a mean over directions, was summed with an added scattering rate η of 0.1 to 0.5 eV (a Lorentzian's half width), and fitted to 1/(ρ + aη) + cη. The result is the cells' mean ρ, and the extrapolation is our own. The atoms are at rest, so it leaves out phonons, as well as grain boundaries, surfaces, spin–orbit coupling and localisation beyond the cell.", "structures found by": "Three supercells of different shapes each had 52 Sc and 156 Al sites. In each, 25 H atoms were put at random, but at least 2.1 Å apart, on images of one place. That place is the lowest that our other runs' first search by DFT found for a lone one, as the learned potential PET-MAD then relaxed it. The potential's own search chose another. Each cell was shaken and relaxed on PET-MAD, and PBEsol then relaxed its atoms and its cell. The disorder is frozen in, and wasn't annealed. We didn't calculate whether the crystal would hold so much, or would hold it in this form, so a real film may instead have other defects, clusters or a second phase.", "our tests": "We compared about 680 of our results with about 3 defects for each 100 sites, in PBEsol, with the dilute limit by another method and program, which they needn't match exactly. In hosts with ample carriers, about 530 defects with no spin gave a median of 0.99 times that limit, with four fifths between 0.78 and 1.22 times, and all between 0.3 and 2.5. Another 70 weak scatterers, whose limit is under 5 µΩ·cm, gave 0.8 to 2.3 times, and 34 that were run with spin 0.2 to 1.9. In semimetals and other hosts with few carriers, 46 gave 0.1 to 3.3 times. That leaves out the cases that we call unresolved and ten whose guests lay in another place, and no larger amount was compared. The functionals share these errors, so their spread is no bound on them.", "lab check": "This method narrowly passed its lab check on crystals. r²SCAN (or PBEsol, for three with moments) was off by a factor of 1.32 on average, where our limit for passing is 1.35, against the measured residual resistivities of 21 crystals with 2 to 26% of vacancies or solutes. It gave 0.6 to 1.3 times the measured value, but 3.5 times for one nitride whose perfect crystal is unstable. It put in the right order all ten pairs that differ only in amount, and whose measured values differ by over 20%. None had interstitials or exchanged atoms, and none was of NiAl, TiN, Ru, Mo, Rh or Ir.", "results": {"r²SCAN": {"the residual resistivity, in µΩ·cm": 22.2, "the same from each cell alone, µΩ·cm": [23.2, 24.4, 19.0], "the same from η of 0.2 to 0.6 eV, µΩ·cm": 25.3, "the same for the perfect crystal, which should give zero, µΩ·cm": 0.2, "states at the Fermi level, per eV and atom": 0.3, "the perfect crystal's states there": 0.29}, "PBEsol": {"the residual resistivity, in µΩ·cm": 20.9, "the same from each cell alone, µΩ·cm": [21.5, 23.0, 18.1], "the same from η of 0.2 to 0.6 eV, µΩ·cm": 24.2, "the same for the perfect crystal, which should give zero, µΩ·cm": 0.3, "states at the Fermi level, per eV and atom": 0.32, "the perfect crystal's states there": 0.31}, "LDA": {"the residual resistivity, in µΩ·cm": 20.7, "the same from each cell alone, µΩ·cm": [21.2, 22.9, 17.8], "the same from η of 0.2 to 0.6 eV, µΩ·cm": 24.0, "the same for the perfect crystal, which should give zero, µΩ·cm": 0.3, "states at the Fermi level, per eV and atom": 0.32, "the perfect crystal's states there": 0.31}}, "the methods' range, as % of their mean": 7, "the resistivity over the number of defects for each 100 of all the sites, µΩ·cm": {"r²SCAN": 1.8, "PBEsol": 1.7, "LDA": 1.7}, "each element's rough share of the states at the Fermi level within the atoms' spheres, in r²SCAN, %": {"Sc": 64, "Al": 35, "H": 1}, "cells with as many guests that began elsewhere (each has its own random arrangements)": {"begun at the place that a learned potential chose": {"r²SCAN": {"their mean energy over these cells', eV for each guest": -0.03, "the residual resistivity, in µΩ·cm": 38.9}, "PBEsol": {"their mean energy over these cells', eV for each guest": 0.02, "the residual resistivity, in µΩ·cm": 36.4}, "LDA": {"their mean energy over these cells', eV for each guest": 0.03, "the residual resistivity, in µΩ·cm": 36.0}}}, "the relaxed cells, in PBEsol": {"density, g/cm³": 3.04, "the perfect crystal's density, g/cm³": 3.09, "swelling over the perfect crystal with as many sites, % by volume (unsure by 0.5 points or more)": 1.9, "a guest's mean number of host atoms within 1.25 times its distance from the second nearest": {"Al": 2.4, "Sc": 2.0}, "the largest principal strain of any cell against the perfect crystal, at equal volumes, % (unsure by up to 2 points)": 0.3, "rms move of the atoms from their sites, Å": 0.08, "shortest and typical distance from an atom of the first element to the nearest of the second, Å": {"H–H": [2.0, 3.03], "H–Sc": [1.92, 2.05], "H–Al": [1.79, 1.85], "Sc–Sc": [3.86, 4.02], "Sc–Al": [2.74, 2.83], "Al–Al": [2.6, 2.82]}}, "the first cell": {"vectors, Å": [[-0.009, 8.191, -12.337], [-0.003, 12.293, 8.229], [16.396, -0.009, 0.007]], "atoms, Å": [["H", 3.66, 16.8, -6.16], ["H", 7.09, 7.09, 1.2], ["H", 12.67, 10.25, 0.41], ["H", 4.5, 10.26, -0.35], ["H", 3.72, 3.72, -2.06], ["H", 2.02, 12.62, -3.69], ["H", 10.28, 7.83, 4.42], ["H", 2.03, 8.64, 3.71], ["H", 11.99, 7.86, -10.27], ["H", 6.17, 8.72, -4.63], ["H", 4.47, 14.32, -7.94], ["H", 8.55, 6.13, -7.86], ["H", 6.16, 12.65, 3.8], ["H", 11.93, 6.16, 3.79], ["H", 1.07, 13.49, -7.09], ["H", 4.26, 14.32, -3.84], ["H", 8.59, 3.69, 2.05], ["H", 4.54, 10.24, -4.55], ["H", 11.94, 14.35, 3.78], ["H", 0.3, 6.16, -3.87], ["H", 0.27, 11.92, -6.12], ["H", 6.11, 7.85, -0.37], ["H", 8.63, 14.32, -4.49], ["H", 16.13, 6.14, 0.01], ["H", 7.8, 16.78, -6.12], ["Al", 16.38, 10.25, -10.28], ["Al", 2.02, 8.18, -10.28], ["Al", 2.01, 2.05, 0.02], ["Al", 16.34, 6.16, -2.02], ["Al", 1.92, 4.16, -2.05], ["Al", 2.17, 6.17, -4.15], ["Al", 0.01, 6.16, 2.13], ["Al", 2.04, 4.1, 2.04], ["Al", 2.12, 6.15, -0.03], ["Al", 16.33, 10.09, -6.15], ["Al", 2.05, 8.18, -6.18], ["Al", 2.03, 10.22, -8.27], ["Al", 0.02, 10.23, -2.07], ["Al", 2.05, 8.19, -2.05], ["Al", 1.99, 10.14, -4.14], ["Al", 16.37, 10.27, 2.06], ["Al", 2.06, 8.15, 1.91], ["Al", 1.98, 10.24, 0.05], ["Al", 16.39, 10.27, 6.19], ["Al", 1.88, 16.31, -6.13], ["Al", 2.04, 10.42, 4.17], ["Al", 16.2, 14.42, -6.11], ["Al", 2.15, 12.18, -6.2], ["Al", 2.05, 6.14, 3.97], ["Al", 16.38, 14.33, -2.02], ["Al", 2.02, 12.23, -1.92], ["Al", 1.94, 14.42, -4.18], ["Al", 0.0, 14.36, 2.07], ["Al", 2.04, 12.31, 2.06], ["Al", 2.04, 14.35, 0.02], ["Al", 16.39, 2.05, -2.04], ["Al", 2.01, 12.34, 6.19], ["Al", 2.01, 14.33, 4.11], ["Al", 16.38, 18.43, -2.04], ["Al", 2.03, 16.38, -2.04], ["Al", 2.01, 18.45, -4.1], ["Al", 16.37, 6.14, -6.23], ["Al", 2.04, 4.1, -6.17], ["Al", 2.04, 6.14, -8.23], ["Al", 4.08, 10.23, -10.28], ["Al", 6.11, 8.14, -10.29], ["Al", 6.14, 2.04, 0.01], ["Al", 4.11, 6.19, -2.08], ["Al", 6.2, 4.11, -2.05], ["Al", 6.12, 6.07, -4.08], ["Al", 4.12, 6.16, 1.96], ["Al", 6.09, 4.11, 2.03], ["Al", 6.12, 6.0, -0.06], ["Al", 4.03, 10.2, -6.33], ["Al", 6.14, 8.08, -6.34], ["Al", 6.15, 10.22, -8.22], ["Al", 4.0, 10.24, -2.12], ["Al", 6.16, 8.22, -2.14], ["Al", 6.27, 10.42, -3.93], ["Al", 4.08, 10.27, 2.14], ["Al", 6.12, 8.33, 2.18], ["Al", 6.28, 10.3, 0.07], ["Al", 4.13, 10.38, 6.19], ["Al", 6.05, 16.28, -6.16], ["Al", 6.13, 10.2, 4.19], ["Al", 4.01, 14.26, -6.13], ["Al", 6.15, 12.27, -6.18], ["Al", 6.26, 6.15, 3.98], ["Al", 4.09, 14.34, -1.94], ["Al", 6.16, 12.36, -2.02], ["Al", 6.16, 14.32, -4.1], ["Al", 4.08, 14.35, 2.05], ["Al", 6.15, 12.26, 1.98], ["Al", 6.15, 14.37, 0.03], ["Al", 4.14, 1.92, -2.04], ["Al", 6.16, 12.27, 6.26], ["Al", 6.15, 14.46, 4.17], ["Al", 4.07, 18.41, -2.06], ["Al", 6.13, 16.37, -2.06], ["Al", 6.12, 18.42, -4.1], ["Al", 4.11, 6.12, -6.18], ["Al", 6.12, 16.38, 2.05], ["Al", 6.08, 6.1, -8.29], ["Al", 8.09, 10.1, -10.27], ["Al", 10.15, 8.23, -10.27], ["Al", 10.27, 2.04, 0.02], ["Al", 8.21, 6.12, -2.06], ["Al", 10.24, 4.1, -2.04], ["Al", 10.24, 6.15, -4.1], ["Al", 8.36, 6.17, 2.09], ["Al", 10.38, 4.13, 2.05], ["Al", 10.24, 6.16, -0.01], ["Al", 8.21, 10.25, -6.2], ["Al", 10.25, 8.2, -6.15], ["Al", 10.26, 10.23, -8.21], ["Al", 8.23, 10.26, -2.03], ["Al", 10.22, 8.19, -2.06], ["Al", 10.23, 10.23, -4.12], ["Al", 8.21, 10.25, 2.12], ["Al", 10.23, 8.24, 2.01], ["Al", 10.18, 10.24, 0.01], ["Al", 8.27, 10.38, 6.2], ["Al", 10.33, 16.44, -6.05], ["Al", 10.25, 10.33, 4.16], ["Al", 8.08, 14.24, -6.26], ["Al", 10.26, 12.25, -6.15], ["Al", 10.14, 14.21, -8.13], ["Al", 8.18, 14.35, -1.97], ["Al", 10.25, 12.3, -2.02], ["Al", 10.39, 14.32, -4.01], ["Al", 8.2, 14.35, 2.05], ["Al", 10.23, 12.29, 2.08], ["Al", 10.25, 14.33, 0.02], ["Al", 8.18, 2.05, -2.02], ["Al", 10.27, 12.33, 6.2], ["Al", 10.13, 14.34, 4.19], ["Al", 8.16, 18.4, -2.12], ["Al", 10.23, 16.37, -2.04], ["Al", 10.24, 18.44, -4.08], ["Al", 8.14, 6.12, -6.05], ["Al", 10.24, 16.38, 2.07], ["Al", 10.35, 6.12, -8.27], ["Al", 12.32, 10.29, -10.25], ["Al", 14.4, 8.21, -10.26], ["Al", 14.36, 2.06, 0.02], ["Al", 12.26, 6.15, -2.06], ["Al", 14.33, 4.11, -2.05], ["Al", 14.26, 6.13, -4.13], ["Al", 12.33, 6.19, 1.96], ["Al", 14.36, 4.12, 2.09], ["Al", 14.24, 6.16, -0.01], ["Al", 12.28, 10.22, -6.17], ["Al", 14.3, 8.16, -6.17], ["Al", 14.32, 10.24, -8.21], ["Al", 12.26, 10.23, -2.1], ["Al", 14.32, 8.19, -2.06], ["Al", 14.34, 10.22, -4.11], ["Al", 12.23, 10.26, 2.21], ["Al", 14.35, 8.2, 2.09], ["Al", 14.46, 10.24, -0.05], ["Al", 12.29, 10.28, 6.18], ["Al", 14.32, 16.44, -6.16], ["Al", 14.33, 10.26, 4.13], ["Al", 12.34, 14.33, -6.08], ["Al", 14.28, 12.29, -6.13], ["Al", 14.4, 6.18, 4.13], ["Al", 12.32, 14.32, -2.0], ["Al", 14.34, 12.27, -2.05], ["Al", 14.32, 14.32, -4.05], ["Al", 12.34, 14.34, 1.96], ["Al", 14.35, 12.31, 2.09], ["Al", 14.35, 14.34, 0.0], ["Al", 12.32, 2.05, -1.97], ["Al", 14.33, 12.31, 6.2], ["Al", 14.4, 14.36, 4.15], ["Al", 12.36, 18.32, -2.05], ["Al", 14.35, 16.36, -2.03], ["Al", 14.34, 18.45, -4.1], ["Al", 12.27, 6.14, -6.15], ["Al", 14.34, 4.09, -6.16], ["Al", 14.34, 6.14, -8.21], ["Sc", 16.37, 8.19, -12.32], ["Sc", 0.0, 4.16, -4.11], ["Sc", 16.38, 4.14, 0.01], ["Sc", 16.39, 8.19, -8.22], ["Sc", 16.36, 8.13, -4.11], ["Sc", 16.36, 8.16, 0.01], ["Sc", 0.06, 8.28, 4.08], ["Sc", -0.01, 12.28, -8.15], ["Sc", 0.02, 12.27, -4.12], ["Sc", 16.37, 12.3, 0.02], ["Sc", 16.37, 12.29, 4.13], ["Sc", 16.36, 16.39, -4.07], ["Sc", -0.01, 16.39, 0.01], ["Sc", 4.06, 8.2, -12.31], ["Sc", 4.06, 4.05, -4.06], ["Sc", 4.07, 4.05, -0.07], ["Sc", 4.07, 8.16, -8.25], ["Sc", 4.19, 8.26, -4.17], ["Sc", 4.15, 8.26, -0.03], ["Sc", 4.01, 8.2, 4.17], ["Sc", 4.12, 12.31, -8.26], ["Sc", 4.04, 12.25, -4.09], ["Sc", 4.1, 12.25, 0.01], ["Sc", 4.14, 12.33, 4.12], ["Sc", 4.05, 16.35, -4.15], ["Sc", 4.07, 16.38, 0.0], ["Sc", 8.2, 8.2, -12.32], ["Sc", 8.21, 4.08, -4.11], ["Sc", 8.23, 4.06, 0.07], ["Sc", 8.21, 8.12, -8.21], ["Sc", 8.12, 8.22, -4.14], ["Sc", 8.13, 8.17, 0.0], ["Sc", 8.26, 8.21, 4.25], ["Sc", 8.2, 12.23, -8.3], ["Sc", 8.24, 12.34, -4.1], ["Sc", 8.2, 12.31, 0.04], ["Sc", 8.15, 12.32, 4.13], ["Sc", 8.21, 16.33, -4.17], ["Sc", 8.2, 16.43, 0.02], ["Sc", 12.3, 8.19, -12.26], ["Sc", 12.27, 4.05, -4.11], ["Sc", 12.3, 4.1, 0.01], ["Sc", 12.28, 8.17, -8.27], ["Sc", 12.28, 8.19, -4.1], ["Sc", 12.3, 8.27, 0.02], ["Sc", 12.26, 8.15, 4.13], ["Sc", 12.29, 12.36, -8.21], ["Sc", 12.29, 12.27, -4.08], ["Sc", 12.3, 12.23, 0.04], ["Sc", 12.29, 12.37, 4.12], ["Sc", 12.3, 16.4, -4.08], ["Sc", 12.29, 16.39, 0.02]]}, "run_times": ["relaxations with the learned potential PET-MAD, and not DFT, 5 runs (57 to 233 atoms): 18 to 1,645 s each on 4 vCPUs (AMD EPYC).", "PBEsol relaxation, in VASP, 7 runs (208 to 233 atoms): 578 to 7,253 s each on 32 vCPUs (AMD EPYC, Intel Xeon).", "r²SCAN single point with optical matrix elements, in VASP, 6 runs (208 to 233 atoms): 1,644 to 4,775 s each on 32 vCPUs (AMD EPYC).", "PBEsol single point with optical matrix elements, in VASP, 6 runs (208 to 233 atoms): 1,026 to 2,267 s each on 32 vCPUs (AMD EPYC, Intel Xeon).", "LDA single point with optical matrix elements, in VASP, 6 runs (208 to 233 atoms): 864 to 1,734 s each on 32 vCPUs (AMD EPYC, Intel Xeon)."]}